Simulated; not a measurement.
{"formula": "HfPSe", "space_group": "Immm", "property": "orbital make-up of the electronic states", "method": {"name": "r²SCAN, with Löwdin's projections of the states", "program": "our DFT code", "known_error": "In our tests on 61 crystals, our DFT code and VASP agreed within 0.05 eV on a centre and 1 point on a share nine times in ten, but another choice of orbitals often changes a share by 10 to 60% of itself, and typically moves a centre by 0.1 eV, or by 0.3 for an early metal's d and 0.7 for a metal's p."}, "notes": ["Our DFT code projects the states on free atoms' orbitals, made orthogonal by Löwdin's method, and our own script averages over energy, so counts and shares are approximate.", "A shell's centre is the mean energy of the middle 80% of its filled states, over all its element's atoms, and its marks are the means around their 10% and 90% points. Its count includes its share of the bonds, so a formally empty shell has one too.", "Energies are from the Fermi level, and states are counted down to −17 eV. A shell may have gaps between its marks, so its centre is a mean and needn't be a level. Weight in a distant band can pull a mark far out, and the centre too.", "Densities of states are of both spins, and are converged to about 5%, except beside narrow peaks and in dips. Those at the Fermi level are averaged over about 0.1 eV, so beside a steep edge they take in its tail.", "The rest of the states lies in shells that aren't named, such as most elements' outer s, or in no orbital, as between the atoms. Most metals' empty p shells aren't projected on, so their neighbours' counts and shares take in part of that weight.", "These states are calculated without spin–orbit coupling, which would split Hf 5d and Se 4p."], "values": {"filled_shells": {"Hf 5d": {"electrons_per_atom": 2.9, "centre_eV": null, "lower_mark_eV": null, "upper_mark_eV": -0.8}, "P 3p": {"electrons_per_atom": 3.6, "centre_eV": -3.1, "lower_mark_eV": null, "upper_mark_eV": -1.0}, "Se 4p": {"electrons_per_atom": 4.4, "centre_eV": -3.15, "lower_mark_eV": -5.5, "upper_mark_eV": -1.1}}, "states_at_the_fermi_level_per_eV_per_atom": 0.14, "mean_states_per_eV_per_atom_in_ranges_from_the_fermi_level": {"−1.5 to 0 eV": 0.51, "−0.3 to 0 eV": 0.23, "0 to 0.3 eV": 0.098, "0 to 1.5 eV": 0.13}, "shares_at_the_fermi_level_percent": {"Hf 5d": 47, "P 3p": 33, "Se 4p": 17, "the rest": 3}, "states_at_the_fermi_level_per_eV_per_atom_of_its_element": {"Hf 5d": 0.19, "P 3p": 0.14, "Se 4p": 0.072}}, "structure": {"cell": {"a": 3.575, "b": 5.009, "c": 12.656}, "sites": [["Hf", "4i", 0, 0, 0.3738], ["P", "4g", 0, 0.2292, 0], ["Se", "4j", 0.5, 0, 0.2118]], "relaxed_in": "r²SCAN", "starting_structure": "a calculated one from the Alexandria database"}, "ground_state": {"method": "r²SCAN", "program": "our DFT code", "energy_above_hull_meV_per_atom": 48, "magnetic_order": "none"}, "notes_on_the_results": {"notes": ["Part of Hf 5d lies far down, among the s bands, which pull its lower mark down to −10.0 eV, and can pull its centre too, which comes out at −3.17 eV, so neither is given as a value.", "Part of P 3p lies far down, among the s bands, which pull its lower mark down to −7.3 eV, so that isn't given as a value.", "Within 1.5 eV of the Fermi level the density of states, per eV and atom and averaged over about 0.1 eV, is highest (0.88) at −1.30 eV. Within 1.5 eV of the Fermi level it is lowest (0.092) at +0.35 eV."]}, "run_times": {"this_property": ["Our DFT code, r²SCAN single point with density of states (6 atoms, 10×10×10 k-mesh, 19×19×19 k-mesh for the density of states): 34 s on 16 vCPUs (AMD EPYC)."]}}